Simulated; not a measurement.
{"series": "on Si(100)-(2×1), with one H on each dimer atom: FeL₂ binds at Si–H and loses L as HL", "what_changes": "the ligand L", "about": "These values are gathered from the members' own records, and the series may have further members that aren't given here. A pair of members is compared in the methods that have both. The methods disagree on it if two put it in opposite orders, each by more than any stated margin, and it's otherwise too close to tell if one is within that margin. Signs are counted likewise. A percentage is null where the mean size is within the margin. Agreement between methods doesn't show that they're right.", "quantities": [{"quantity": "the barrier from the lowest earlier minimum on the surface to the saddle, in eV", "methods_and_checks": [{"for": ["Cp"], "about": "Plane-wave PAW DFT on slabs in the DFT code, with no zero-point terms. A learned potential proposed the structures, r²SCAN+rVV10 converged them, and any other method is a single point on those. This sort of step hasn't been checked against measurements. Where 17 of our saddles' energies from the gas were set against experiments, mostly for small molecules on silicon and metals, r²SCAN+rVV10 was off by 0.38 eV on average (70% of their mean size), and too low in 16. On the same structures the error was 0.30 eV (55%) in rev-vdW-DF2, 0.28 eV (51%) in RPBE. RPBE has no dispersion term, so can put a state that dispersion binds, as it does a large adsorbed molecule, far too high. The methods' agreement is therefore also counted without it. A value “on a cluster” is a hybrid's on the slab, corrected to the named method on a cluster that is cut from it, and so isn't independent of that hybrid's."}, {"for": ["iPr-amd"], "about": "Plane-wave PAW DFT on slabs in the DFT code, with no zero-point terms. A learned potential proposed the structures, r²SCAN+rVV10 converged them, and any other method is a single point on those. This sort of step hasn't been checked against measurements. Where 17 of our saddles' energies from the gas were set against experiments, mostly for small molecules on silicon and metals, r²SCAN+rVV10 was off by 0.38 eV on average (70% of their mean size), and too low in 16. On the same structures the error was 0.30 eV (55%) in rev-vdW-DF2, 0.28 eV (51%) in RPBE. RPBE has no dispersion term, so can put a state that dispersion binds, as it does a large adsorbed molecule, far too high. The methods' agreement is therefore also counted without it."}], "members": [{"member": "Cp", "note": "Its own record lists a doubt.", "r²SCAN+rVV10": 2.09, "HSE06-D3(BJ)": 2.16, "rev-vdW-DF2": 1.95, "RPBE": 2.66, "ωB97M-V on a cluster": 2.36}, {"member": "iPr-amd", "note": "Its own record lists a doubt.", "r²SCAN+rVV10": 0.6, "HSE06-D3(BJ)": 0.73, "rev-vdW-DF2": 0.57, "RPBE": 1.68}], "agreement": {"margin": 0.03, "all methods but RPBE and ωB97M-V on a cluster": {"on_each_member's_sign": {"agree": 2, "disagree": 0}, "on_each_pair's_order": {"agree": 1, "disagree": 0}}, "all methods": {"on_each_member's_sign": {"agree": 2, "disagree": 0}, "on_each_pair's_order": {"agree": 1, "disagree": 0}}, "HSE06-D3(BJ) against r²SCAN+rVV10": {"on_each_member's_sign": {"agree": 2, "disagree": 0}, "on_each_pair's_order": {"agree": 1, "disagree": 0}, "mean_difference": 0.1, "mean_absolute_difference_as_percent_of_the_mean_size": 7.4, "mean_absolute_difference_in_changes_between_members_as_percent_of_their_mean_size": 4.0}, "rev-vdW-DF2 against r²SCAN+rVV10": {"on_each_member's_sign": {"agree": 2, "disagree": 0}, "on_each_pair's_order": {"agree": 1, "disagree": 0}, "mean_difference": -0.085, "mean_absolute_difference_as_percent_of_the_mean_size": 6.3, "mean_absolute_difference_in_changes_between_members_as_percent_of_their_mean_size": 7.4}, "RPBE against r²SCAN+rVV10": {"on_each_member's_sign": {"agree": 2, "disagree": 0}, "on_each_pair's_order": {"agree": 1, "disagree": 0}, "mean_difference": 0.825, "mean_absolute_difference_as_percent_of_the_mean_size": 61.3, "mean_absolute_difference_in_changes_between_members_as_percent_of_their_mean_size": 34.2}}}, {"quantity": "the largest rise on the whole way from the reactants to the products, any desorption included, in eV", "methods_and_checks": [{"for": ["Cp"], "about": "Plane-wave PAW DFT on slabs in the DFT code, with no zero-point terms. A learned potential proposed the structures, r²SCAN+rVV10 converged them, and any other method is a single point on those. This sort of step hasn't been checked against measurements. Where 17 of our saddles' energies from the gas were set against experiments, mostly for small molecules on silicon and metals, r²SCAN+rVV10 was off by 0.38 eV on average (70% of their mean size), and too low in 16. On the same structures the error was 0.30 eV (55%) in rev-vdW-DF2, 0.28 eV (51%) in RPBE. RPBE has no dispersion term, so can put a state that dispersion binds, as it does a large adsorbed molecule, far too high. The methods' agreement is therefore also counted without it. A value “on a cluster” is a hybrid's on the slab, corrected to the named method on a cluster that is cut from it, and so isn't independent of that hybrid's."}, {"for": ["iPr-amd"], "about": "Plane-wave PAW DFT on slabs in the DFT code, with no zero-point terms. A learned potential proposed the structures, r²SCAN+rVV10 converged them, and any other method is a single point on those. This sort of step hasn't been checked against measurements. Where 17 of our saddles' energies from the gas were set against experiments, mostly for small molecules on silicon and metals, r²SCAN+rVV10 was off by 0.38 eV on average (70% of their mean size), and too low in 16. On the same structures the error was 0.30 eV (55%) in rev-vdW-DF2, 0.28 eV (51%) in RPBE. RPBE has no dispersion term, so can put a state that dispersion binds, as it does a large adsorbed molecule, far too high. The methods' agreement is therefore also counted without it."}], "members": [{"member": "Cp", "note": "Its own record lists a doubt.", "r²SCAN+rVV10": 2.2, "HSE06-D3(BJ)": 2.16, "rev-vdW-DF2": 2.41, "RPBE": 2.97}, {"member": "iPr-amd", "note": "Its own record lists a doubt.", "r²SCAN+rVV10": 1.52, "HSE06-D3(BJ)": 1.59, "rev-vdW-DF2": 1.41, "RPBE": 2.77}], "agreement": {"margin": 0.03, "all methods but RPBE": {"on_each_member's_sign": {"agree": 2, "disagree": 0}, "on_each_pair's_order": {"agree": 1, "disagree": 0}}, "all methods": {"on_each_member's_sign": {"agree": 2, "disagree": 0}, "on_each_pair's_order": {"agree": 1, "disagree": 0}}, "HSE06-D3(BJ) against r²SCAN+rVV10": {"on_each_member's_sign": {"agree": 2, "disagree": 0}, "on_each_pair's_order": {"agree": 1, "disagree": 0}, "mean_difference": 0.015, "mean_absolute_difference_as_percent_of_the_mean_size": 3.0, "mean_absolute_difference_in_changes_between_members_as_percent_of_their_mean_size": 16.2}, "rev-vdW-DF2 against r²SCAN+rVV10": {"on_each_member's_sign": {"agree": 2, "disagree": 0}, "on_each_pair's_order": {"agree": 1, "disagree": 0}, "mean_difference": 0.05, "mean_absolute_difference_as_percent_of_the_mean_size": 8.6, "mean_absolute_difference_in_changes_between_members_as_percent_of_their_mean_size": 47.1}, "RPBE against r²SCAN+rVV10": {"on_each_member's_sign": {"agree": 2, "disagree": 0}, "on_each_pair's_order": {"agree": 1, "disagree": 0}, "mean_difference": 1.01, "mean_absolute_difference_as_percent_of_the_mean_size": 54.3, "mean_absolute_difference_in_changes_between_members_as_percent_of_their_mean_size": 70.6}}}, {"quantity": "the saddle's energy from the gas, in eV", "methods_and_checks": [{"for": ["Cp"], "about": "Plane-wave PAW DFT on slabs in the DFT code, with no zero-point terms. A learned potential proposed the structures, r²SCAN+rVV10 converged them, and any other method is a single point on those. This sort of step hasn't been checked against measurements. Where 17 of our saddles' energies from the gas were set against experiments, mostly for small molecules on silicon and metals, r²SCAN+rVV10 was off by 0.38 eV on average (70% of their mean size), and too low in 16. On the same structures the error was 0.30 eV (55%) in rev-vdW-DF2, 0.28 eV (51%) in RPBE. RPBE has no dispersion term, so can put a state that dispersion binds, as it does a large adsorbed molecule, far too high. The methods' agreement is therefore also counted without it. A value “on a cluster” is a hybrid's on the slab, corrected to the named method on a cluster that is cut from it, and so isn't independent of that hybrid's."}, {"for": ["iPr-amd"], "about": "Plane-wave PAW DFT on slabs in the DFT code, with no zero-point terms. A learned potential proposed the structures, r²SCAN+rVV10 converged them, and any other method is a single point on those. This sort of step hasn't been checked against measurements. Where 17 of our saddles' energies from the gas were set against experiments, mostly for small molecules on silicon and metals, r²SCAN+rVV10 was off by 0.38 eV on average (70% of their mean size), and too low in 16. On the same structures the error was 0.30 eV (55%) in rev-vdW-DF2, 0.28 eV (51%) in RPBE. RPBE has no dispersion term, so can put a state that dispersion binds, as it does a large adsorbed molecule, far too high. The methods' agreement is therefore also counted without it."}], "members": [{"member": "Cp", "note": "Its own record lists a doubt.", "r²SCAN+rVV10": 1.57, "HSE06-D3(BJ)": 1.55, "rev-vdW-DF2": 1.44, "RPBE": 2.97, "ωB97M-V on a cluster": 1.77}, {"member": "iPr-amd", "note": "Its own record lists a doubt.", "r²SCAN+rVV10": -0.29, "HSE06-D3(BJ)": -0.38, "rev-vdW-DF2": -0.23, "RPBE": 2.77}], "agreement": {"margin": 0.03, "all methods but RPBE and ωB97M-V on a cluster": {"on_each_member's_sign": {"agree": 2, "disagree": 0}, "on_each_pair's_order": {"agree": 1, "disagree": 0}}, "all methods": {"on_each_member's_sign": {"agree": 1, "disagree": 1}, "on_each_pair's_order": {"agree": 1, "disagree": 0}}, "HSE06-D3(BJ) against r²SCAN+rVV10": {"on_each_member's_sign": {"agree": 2, "disagree": 0}, "on_each_pair's_order": {"agree": 1, "disagree": 0}, "mean_difference": -0.055, "mean_absolute_difference_as_percent_of_the_mean_size": 5.9, "mean_absolute_difference_in_changes_between_members_as_percent_of_their_mean_size": 3.8}, "rev-vdW-DF2 against r²SCAN+rVV10": {"on_each_member's_sign": {"agree": 2, "disagree": 0}, "on_each_pair's_order": {"agree": 1, "disagree": 0}, "mean_difference": -0.035, "mean_absolute_difference_as_percent_of_the_mean_size": 10.2, "mean_absolute_difference_in_changes_between_members_as_percent_of_their_mean_size": 10.2}, "RPBE against r²SCAN+rVV10": {"on_each_member's_sign": {"agree": 1, "disagree": 1}, "on_each_pair's_order": {"agree": 1, "disagree": 0}, "mean_difference": 2.23, "mean_absolute_difference_as_percent_of_the_mean_size": 239.8, "mean_absolute_difference_in_changes_between_members_as_percent_of_their_mean_size": 89.2}}}, {"quantity": "the adsorption energy, in eV", "methods_and_checks": [{"for": ["Cp"], "about": "Plane-wave PAW DFT on slabs in the DFT code, with no zero-point terms. A learned potential proposed the structures, r²SCAN+rVV10 converged them, and any other method is a single point on those. This sort of step hasn't been checked against measurements. Where 17 of our saddles' energies from the gas were set against experiments, mostly for small molecules on silicon and metals, r²SCAN+rVV10 was off by 0.38 eV on average (70% of their mean size), and too low in 16. On the same structures the error was 0.30 eV (55%) in rev-vdW-DF2, 0.28 eV (51%) in RPBE. RPBE has no dispersion term, so can put a state that dispersion binds, as it does a large adsorbed molecule, far too high. The methods' agreement is therefore also counted without it. A value “on a cluster” is a hybrid's on the slab, corrected to the named method on a cluster that is cut from it, and so isn't independent of that hybrid's."}, {"for": ["iPr-amd"], "about": "Plane-wave PAW DFT on slabs in the DFT code, with no zero-point terms. A learned potential proposed the structures, r²SCAN+rVV10 converged them, and any other method is a single point on those. This sort of step hasn't been checked against measurements. Where 17 of our saddles' energies from the gas were set against experiments, mostly for small molecules on silicon and metals, r²SCAN+rVV10 was off by 0.38 eV on average (70% of their mean size), and too low in 16. On the same structures the error was 0.30 eV (55%) in rev-vdW-DF2, 0.28 eV (51%) in RPBE. RPBE has no dispersion term, so can put a state that dispersion binds, as it does a large adsorbed molecule, far too high. The methods' agreement is therefore also counted without it."}], "members": [{"member": "Cp", "note": "Its own record lists a doubt.", "r²SCAN+rVV10": -0.52, "HSE06-D3(BJ)": -0.61, "rev-vdW-DF2": -0.5, "RPBE": 0.31, "ωB97M-V on a cluster": -0.59}, {"member": "iPr-amd", "note": "Its own record lists a doubt.", "r²SCAN+rVV10": -0.88, "HSE06-D3(BJ)": -1.11, "rev-vdW-DF2": -0.81, "RPBE": 1.09}], "agreement": {"margin": 0.03, "all methods but RPBE and ωB97M-V on a cluster": {"on_each_member's_sign": {"agree": 2, "disagree": 0}, "on_each_pair's_order": {"agree": 1, "disagree": 0}}, "all methods": {"on_each_member's_sign": {"agree": 0, "disagree": 2}, "on_each_pair's_order": {"agree": 0, "disagree": 1}}, "HSE06-D3(BJ) against r²SCAN+rVV10": {"on_each_member's_sign": {"agree": 2, "disagree": 0}, "on_each_pair's_order": {"agree": 1, "disagree": 0}, "mean_difference": -0.16, "mean_absolute_difference_as_percent_of_the_mean_size": 22.9, "mean_absolute_difference_in_changes_between_members_as_percent_of_their_mean_size": 38.9}, "rev-vdW-DF2 against r²SCAN+rVV10": {"on_each_member's_sign": {"agree": 2, "disagree": 0}, "on_each_pair's_order": {"agree": 1, "disagree": 0}, "mean_difference": 0.045, "mean_absolute_difference_as_percent_of_the_mean_size": 6.4, "mean_absolute_difference_in_changes_between_members_as_percent_of_their_mean_size": 13.9}, "RPBE against r²SCAN+rVV10": {"on_each_member's_sign": {"agree": 0, "disagree": 2}, "on_each_pair's_order": {"agree": 0, "disagree": 1}, "mean_difference": 1.4, "mean_absolute_difference_as_percent_of_the_mean_size": 200.0, "mean_absolute_difference_in_changes_between_members_as_percent_of_their_mean_size": 316.7}}}, {"quantity": "the reaction energy, in eV", "methods_and_checks": [{"for": ["Cp"], "about": "Plane-wave PAW DFT on slabs in the DFT code, with no zero-point terms. A learned potential proposed the structures, r²SCAN+rVV10 converged them, and any other method is a single point on those. This sort of step hasn't been checked against measurements. Where 17 of our saddles' energies from the gas were set against experiments, mostly for small molecules on silicon and metals, r²SCAN+rVV10 was off by 0.38 eV on average (70% of their mean size), and too low in 16. On the same structures the error was 0.30 eV (55%) in rev-vdW-DF2, 0.28 eV (51%) in RPBE. RPBE has no dispersion term, so can put a state that dispersion binds, as it does a large adsorbed molecule, far too high. The methods' agreement is therefore also counted without it. A value “on a cluster” is a hybrid's on the slab, corrected to the named method on a cluster that is cut from it, and so isn't independent of that hybrid's."}, {"for": ["iPr-amd"], "about": "Plane-wave PAW DFT on slabs in the DFT code, with no zero-point terms. A learned potential proposed the structures, r²SCAN+rVV10 converged them, and any other method is a single point on those. This sort of step hasn't been checked against measurements. Where 17 of our saddles' energies from the gas were set against experiments, mostly for small molecules on silicon and metals, r²SCAN+rVV10 was off by 0.38 eV on average (70% of their mean size), and too low in 16. On the same structures the error was 0.30 eV (55%) in rev-vdW-DF2, 0.28 eV (51%) in RPBE. RPBE has no dispersion term, so can put a state that dispersion binds, as it does a large adsorbed molecule, far too high. The methods' agreement is therefore also counted without it."}], "members": [{"member": "Cp", "note": "Its own record lists a doubt.", "r²SCAN+rVV10": 1.68, "HSE06-D3(BJ)": 1.37, "rev-vdW-DF2": 1.91, "RPBE": 1.87}, {"member": "iPr-amd", "note": "Its own record lists a doubt.", "r²SCAN+rVV10": 0.26, "HSE06-D3(BJ)": 0.06, "rev-vdW-DF2": 0.25, "RPBE": 0.47}], "agreement": {"margin": 0.03, "all methods but RPBE": {"on_each_member's_sign": {"agree": 2, "disagree": 0}, "on_each_pair's_order": {"agree": 1, "disagree": 0}}, "all methods": {"on_each_member's_sign": {"agree": 2, "disagree": 0}, "on_each_pair's_order": {"agree": 1, "disagree": 0}}, "HSE06-D3(BJ) against r²SCAN+rVV10": {"on_each_member's_sign": {"agree": 2, "disagree": 0}, "on_each_pair's_order": {"agree": 1, "disagree": 0}, "mean_difference": -0.255, "mean_absolute_difference_as_percent_of_the_mean_size": 26.3, "mean_absolute_difference_in_changes_between_members_as_percent_of_their_mean_size": 7.7}, "rev-vdW-DF2 against r²SCAN+rVV10": {"on_each_member's_sign": {"agree": 2, "disagree": 0}, "on_each_pair's_order": {"agree": 1, "disagree": 0}, "mean_difference": 0.11, "mean_absolute_difference_as_percent_of_the_mean_size": 12.4, "mean_absolute_difference_in_changes_between_members_as_percent_of_their_mean_size": 16.9}, "RPBE against r²SCAN+rVV10": {"on_each_member's_sign": {"agree": 2, "disagree": 0}, "on_each_pair's_order": {"agree": 1, "disagree": 0}, "mean_difference": 0.2, "mean_absolute_difference_as_percent_of_the_mean_size": 20.6, "mean_absolute_difference_in_changes_between_members_as_percent_of_their_mean_size": 1.4}}}]}